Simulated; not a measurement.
{"formula": "Cs2ZnSn3Se8", "space_group": "P2_12_12_1", "property": "relaxed structure and ground state", "method": {"name": "r²SCAN+D3", "program": "dft", "in_general": "The crystal is relaxed with density functional theory in a plane-wave PAW code, using r²SCAN+D3, with spin. That is r²SCAN, a meta-GGA functional, with the D3(BJ) correction for dispersion forces. DFT starts from a learned potential's guess (PET-MAD or PET-OMat) where that lies near the starting structure, and from the starting structure too where the guess goes far. A few collinear magnetic orders are tried wherever a moment survives, and the relaxation keeps the starting symmetry unless such an order lowers it. All this is at 0 K, for perfectly ordered crystals, without zero-point energy, spin–orbit coupling or a Hubbard U. D3 adds an attraction between pairs of atoms, whose strength goes by their elements and their numbers of neighbours. It is used with Becke–Johnson damping and without its three-body term. D4 has one, but its pair terms differ too, since they depend on charges and have other fitted numbers. In the binding between layers, chains or molecules, that difference outweighed the triples in about half of 38 crystals that we compared. For some elements the pairs' strength can change abruptly with the number of neighbours, which put steps of up to 75 meV per atom in the energies of their measured crystals as we scaled the cells. Such steps turned up with Cr, Mn, Fe, Co, Ni, Ge, Mo, Tc, Ru, Pd, In, Sn, W, Re, Tl and Pb, though seldom with some of them."}, "notes": ["The dispersion term of r²SCAN+D3 can change abruptly with an atom's number of neighbours. As we scaled measured crystals' cells, this put steps of up to 6 meV per atom in the energies of some with Sn. We didn't check this crystal or its elements' references for such a step. One could make its cell and energy wrong."], "values": {"volume_Å3_per_atom": 32.68, "density_g_per_cm3": 4.79, "formation_energy_eV_per_atom": -0.804, "band_gap_eV": 1.57, "least_direct_gap_eV": 1.57, "magnetic_order": "none"}, "structure": {"cell": {"a": 7.847, "b": 12.642, "c": 18.451}, "sites": [["Cs", "4a", 0.221, 0.1834, 0.1567], ["Cs", "4a", 0.2498, 0.1243, 0.5526], ["Zn", "4a", 0.013, 1.0008, 0.3456], ["Sn", "4a", 0.0025, 0.4873, 0.6507], ["Sn", "4a", 0.2238, 0.43, 0.9853], ["Sn", "4a", 0.2418, 0.4456, 0.3198], ["Se", "4a", 0.0077, 0.1196, 0.9566], ["Se", "4a", 0.0109, 0.12, 0.7425], ["Se", "4a", 0.0337, 0.892, 0.2343], ["Se", "4a", 0.0395, 0.8786, 0.4496], ["Se", "4a", 0.232, 0.6215, 0.1561], ["Se", "4a", 0.2291, 0.3581, 0.855], ["Se", "4a", 0.2389, 0.6268, 0.9507], ["Se", "4a", 0.2475, 0.131, 0.3509]], "relaxed_in": "r²SCAN+D3", "starting_structure": "a measured one from the Crystallography Open Database", "before_relaxation": {"space_group": "P2_12_12_1", "cell": {"a": 7.815, "b": 12.653, "c": 18.375}, "sites": [["Cs", "4a", 0.2308, 0.1818, 0.1561], ["Cs", "4a", 0.2489, 0.1285, 0.5534], ["Zn", "4a", 0.015, 0.9987, 0.3469], ["Sn", "4a", 0.0018, 0.4866, 0.6508], ["Sn", "4a", 0.2285, 0.4298, 0.9851], ["Sn", "4a", 0.2385, 0.4483, 0.3186], ["Se", "4a", 0.0099, 0.1189, 0.9552], ["Se", "4a", 0.0125, 0.1146, 0.7405], ["Se", "4a", 0.0327, 0.8893, 0.2356], ["Se", "4a", 0.0377, 0.8777, 0.4527], ["Se", "4a", 0.2321, 0.62, 0.1561], ["Se", "4a", 0.2399, 0.357, 0.8555], ["Se", "4a", 0.2422, 0.6245, 0.9492], ["Se", "4a", 0.2482, 0.1313, 0.3517]]}}, "measured": ["Measured at an unlisted temperature: a = 7.815 Å, b = 12.653 Å and c = 18.375 Å (Morris et al., Chemistry of Materials, 2013; COD 4001812). The relaxed volume is 0.7% larger. In the measured cell, the relaxed fractional coordinates put every atom within 0.09 Å of its measured place."], "notes_on_the_results": {"notes": ["Relaxed Cs₂ZnSn₃Se₈: space group P2_12_12_1, 56 atoms in the primitive cell, 32.68 Å³ per atom, 4.79 g/cm³", "Neighbours: Cs1 has 10 Se at 3.65 to 4.33 Å and 1 Cs at 4.34 Å [1 more Se at 4.65 Å]. Cs2 has 9 Se at 3.67 to 4.03 Å. Zn has 4 Se (1 at 2.45, 2 at 2.47 and 1 at 2.48 Å) [ZnSe₄ tetrahedron, angles 100 to 118°]. Sn1, Sn2 and Sn3 have 4 Se at 2.48 to 2.59 Å [SnSe₄ tetrahedron, angles 96 to 117°]. Se1 and Se7 have 2 Sn at 2.55 to 2.59 Å (84 to 98° apart) and 3 Cs at 3.67 to 4.13 Å. Se2 and Se6 have 2 Sn at 2.54 to 2.59 Å (84 to 96° apart) and 2 Cs at 3.85 to 4.03 Å. Se3 and Se4 have 1 Sn at 2.48 Å, 1 Zn at 2.47 to 2.48 Å (Sn–Se–Zn 97 to 98°) and 3 Cs at 3.76 to 4.33 Å. Se5 has 1 Zn at 2.45 Å, 1 Sn at 2.50 Å (Zn–Se–Sn 108°) and 1 Cs at 3.74 Å. Se8 has 1 Zn at 2.47 Å, 1 Sn at 2.50 Å (Zn–Se–Sn 101°) and 2 Cs at 3.65 and 3.72 Å. The shortest Sn–Sn distance is 3.44 Å and Zn–Sn 3.72 Å.", "DFT ends in this structure both from the starting structure and from a learned potential's guess.", "Formation energy: −0.804 eV per atom, from bcc Cs (space group Im-3m), hcp Zn (space group P6_3/mmc), grey Sn (space group Fd-3m) and trigonal Se (space group P3_121).", "Magnetism: no moments survive from a start with parallel spins.", "Band gap (r²SCAN+D3): 1.57 eV, direct, at Γ."]}, "run_times": {"this_calculation": ["The learned potential PET-MAD, first guess at the structure, which DFT may not use (56 atoms): 26 s on 4 vCPUs (AMD EPYC).", "r²SCAN+D3 single point, 3 runs (56 atoms): from 63 s (6 k-points, spin-polarised) to 79 s (24 k-points) on 16 vCPUs (AMD EPYC), summing to 3.4 min.", "r²SCAN+D3 relaxation, 2 runs (56 atoms): 50 s (4 k-points, 6 steps) and 65 s (6 k-points, 7 steps) on 16 vCPUs.", "r²SCAN+D3 single point with band energies, 3 runs (56 atoms, 6 k-points): from 48 s (bands at 8 k-points) to 1.8 min (bands at 27 k-points) on 16 vCPUs (AMD EPYC), summing to 3.4 min.", "s-dftd3, D3 dispersion energies at several volumes (56 atoms): 1 s on 4 vCPUs (Intel Xeon).", "Together these used 2.4 vCPU-hours."]}}